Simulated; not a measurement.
{"formula": "Sc3CuC4", "space_group": "Immm", "property": "orbital make-up of the electronic states", "method": {"name": "r²SCAN, with Löwdin's projections of the states", "program": "our DFT code", "known_error": "In our tests on 61 crystals, our DFT code and VASP agreed within 0.05 eV on a centre and 1 point on a share nine times in ten, but another choice of orbitals often changes a share by 10 to 60% of itself, and typically moves a centre by 0.1 eV, or by 0.3 for an early metal's d and 0.7 for a metal's p."}, "notes": ["Our DFT code projects the states on free atoms' orbitals, made orthogonal by Löwdin's method, and our own script averages over energy, so counts and shares are approximate.", "A shell's centre is the mean energy of the middle 80% of its filled states, over all its element's atoms, and its marks are the means around their 10% and 90% points. Its count includes its share of the bonds, so a formally empty shell has one too.", "Energies are from the Fermi level, and states are counted down to −12 eV, or −17 for Sc 3d and C 2p. A shell may have gaps between its marks, so its centre is a mean and needn't be a level. Weight in a distant band can pull a mark far out, and the centre too.", "Densities of states are of both spins, and are converged to about 5%, except beside narrow peaks and in dips. Those at the Fermi level are averaged over about 0.1 eV, so beside a steep edge they take in its tail.", "The rest of the states lies in shells that aren't named, such as most elements' outer s, or in no orbital, as between the atoms. Most metals' empty p shells aren't projected on, so their neighbours' counts and shares take in part of that weight.", "The d shell of Sc is wide enough to take in part of the neighbours' states, so its weight in the filled states and at the Fermi level can be too high."], "values": {"filled_shells": {"Sc 3d": {"electrons_per_atom": 1.8, "centre_eV": -2.96, "lower_mark_eV": -8.8, "upper_mark_eV": -0.4}, "Cu 3d": {"electrons_per_atom": 9.5, "centre_eV": -3.56, "lower_mark_eV": -5.0, "upper_mark_eV": -2.2}, "C 2p": {"electrons_per_atom": 3.4, "centre_eV": -4.59, "lower_mark_eV": -9.3, "upper_mark_eV": -1.2}}, "states_at_the_fermi_level_per_eV_per_atom": 0.32, "mean_states_per_eV_per_atom_in_ranges_from_the_fermi_level": {"−1.5 to 0 eV": 0.39, "−0.3 to 0 eV": 0.37, "0 to 0.3 eV": 0.34, "0 to 1.5 eV": 0.3}, "shares_at_the_fermi_level_percent": {"Sc 3d": 55, "C 2p": 30, "Cu 3d": 8, "the rest": 7}, "states_at_the_fermi_level_per_eV_per_atom_of_its_element": {"Sc 3d": 0.46, "Cu 3d": 0.21, "C 2p": 0.19}}, "structure": {"cell": {"a": 3.388, "b": 4.466, "c": 12.116}, "sites": [["Sc", "2a", 0, 0, 0], ["Sc", "4j", 0.5, 0, 0.3141], ["Cu", "2c", 0.5, 0.5, 0], ["C", "8l", 0, 0.342, 0.3702]], "relaxed_in": "r²SCAN", "starting_structure": "a calculated one from the Alexandria database"}, "ground_state": {"method": "r²SCAN", "program": "our DFT code", "energy_above_hull_meV_per_atom": 49, "magnetic_order": "none"}, "notes_on_the_results": {"notes": ["Within 1.5 eV of the Fermi level the density of states, per eV and atom and averaged over about 0.1 eV, is highest (0.50) at −0.70 eV. It stays above half of that from −1.93 to +0.58 eV, which reaches beyond those 1.5 eV. Within 1.5 eV of the Fermi level it is lowest (0.21) at +0.75 eV."]}, "run_times": {"this_property": ["Our DFT code, r²SCAN single point with density of states (8 atoms, 11×11×11 k-mesh, 20×20×20 k-mesh for the density of states): 24 s on 16 vCPUs (AMD EPYC)."]}}